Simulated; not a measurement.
{"formula": "CaGa2O4", "space_group": "Pna2_1", "property": "the electronic and static permittivities, Born charges and optical vibrations at Γ", "method": {"name": "the dielectric response, starting from the crystal as relaxed in HSE06", "program": "our DFT code", "run_in": "HSE06", "by_quantity": ["birefringence: HSE06, of the electrons alone, at long wavelengths; in size", "refractive index: HSE06, of the electrons alone, at long wavelengths"], "in_general": "Perturbation theory gives the electronic permittivity and, except in most magnets, the Born charges. Where it can't take the ground state's functional, another stands in. Harmonic vibrations give the ions' part. Against measurements, r²SCAN's electronic permittivity was typically 5% off (HSE06's 2%), at worst 31% high or 66% low, and the top frequency 3%. Across 120 crystals, r²SCAN's static permittivity was typically 4% off below 20, and 21% above. Our DFT code gives the electrons' response and force constants. A repeat uses VASP. Our own scripts take slopes where runs give only forces or Berry phases, impose symmetry and sum rules, find the modes, and apply Gonze and Lee's formulas.", "caveats": ["Our DFT code calculated the response to a field and the vibrations at Γ by perturbation theory in HSE06, for the relaxed crystal. The force constants come from a coarser k-mesh than usual, and are corrected by the change that r²SCAN shows between the two. The field's k-mesh was a little too coarse. So the response is corrected by two thirds of the change that r²SCAN shows from that mesh to a converged one, since HSE06's electronic permittivity changed by about that share in our tests.", "Those differ slightly, which adds to the error of any difference between the runs, and can by itself fail a check."]}, "values": {"electronic_permittivity": 3.11, "static_permittivity": 11.0, "refractive_index": 1.763, "birefringence": 0.04, "lowest_optical_vibration_at_Γ_in_cm⁻¹": 58, "highest_vibration_at_Γ_without_the_longitudinal_shift_in_cm⁻¹": 769, "highest_vibration_at_Γ_with_the_longitudinal_shift_in_cm⁻¹": 797}, "structure": {"cell": {"a": 10.334, "b": 7.781, "c": 9.173}, "sites": [["Ca", "4a", 0.1128, 0.0075, 0], ["Ca", "4a", 0.1817, 0.4971, 0.0467], ["Ga", "4a", 0.0953, 0.6834, 0.669], ["Ga", "4a", 0.1143, 0.2847, 0.6697], ["Ga", "4a", 0.1312, 0.692, 0.3423], ["Ga", "4a", 0.1507, 0.2417, 0.343], ["O", "4a", 0.0303, 0.4773, 0.6065], ["O", "4a", 0.0393, 0.2379, 0.8475], ["O", "4a", 0.0454, 0.1761, 0.1926], ["O", "4a", 0.0899, 0.1375, 0.5122], ["O", "4a", 0.1835, 0.6528, 0.8388], ["O", "4a", 0.1977, 0.4707, 0.3192], ["O", "4a", 0.206, 0.7472, 0.5199], ["O", "4a", 0.206, 0.7915, 0.1761]], "relaxed_in": "HSE06", "starting_structure": "a measured one from the Crystallography Open Database"}, "notes_on_the_results": {"notes": ["Our DFT code calculated the response to a field and the vibrations at Γ by perturbation theory in HSE06, for the relaxed crystal. The force constants come from a coarser k-mesh than usual, and are corrected by the change that r²SCAN shows between the two. The field's k-mesh was a little too coarse. So the response is corrected by two thirds of the change that r²SCAN shows from that mesh to a converged one, since HSE06's electronic permittivity changed by about that share in our tests. Uncorrected, its mean is 3.09.", "Electronic permittivity ε∞, with the ions held: 3.14 along a, 3.02 along b and 3.16 along c, with a mean of 3.11. Well below the gap and above the vibrations, the mean gives a refractive index of 1.763, and the birefringence is 0.040.", "Born charges in e, as means over directions, with their range over an element's sites: Ca +2.38 to +2.48, Ga +2.64 to +2.78, O −1.99 to −1.92.", "Static permittivity, with the ions free and the cell held: 10.3 along a, 11.9 along b and 10.9 along c, with a mean of 11.0. Of the 7.92 that the ions add to the mean, 0.84 comes from the vibration at 104 cm⁻¹ (kinetic energy 34% O, 34% Ca and 32% Ga). The lowest vibration that adds 0.1 or more is at 58 cm⁻¹ (55% Ga, 28% O and 18% Ca), and adds 0.13. The polar vibrations' mean frequency, weighted by what each adds and taken over inverse squares, is 150 cm⁻¹.", "Optical vibrations at Γ, without the longitudinal shift, run from 58 to 769 cm⁻¹, and number 165. The lowest one's kinetic energy is 55% Ga, 28% O and 18% Ca, and the highest one's 94% O. With the field that a long polar wave brings, the highest frequency in any direction is 797 cm⁻¹."]}, "run_times": {"this_calculation": ["Our DFT code, HSE06 DFPT Γ-point phonons with their ground state (56 atoms, 8 k-points): 54 min on 32 vCPUs (AMD EPYC).", "Our DFT code, r²SCAN DFPT Γ-point phonons with their ground state, 2 runs (56 atoms): 3.1 min (8 k-points) and 9.7 min (3×3×3 k-mesh) on 16 vCPUs (AMD EPYC).", "Our DFT code, HSE06 single point (56 atoms, 4 k-points): 41 s on 16 vCPUs (AMD EPYC).", "Our DFT code, HSE06 DFPT permittivity and Born charges with their ground state (56 atoms, 4 k-points): 26 min on 32 vCPUs (AMD EPYC).", "Our DFT code, r²SCAN DFPT permittivity and Born charges with their ground state (56 atoms, 4 k-points): 3.0 min on 16 vCPUs (AMD EPYC).", "Our DFT code, r²SCAN DFPT permittivity and Born charges with their ground state (56 atoms, 3×3×3 k-mesh, further k-points of its own for the field's response): 52 s on 16 vCPUs (AMD EPYC).", "Together these used 47 vCPU-hours."]}}